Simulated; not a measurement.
{"material": "amorphous SiO₂/largely crystalline HfO₂ with an oxide layer of 75% Ge and 25% Zr", "family": "dipole layers between amorphous silica and largely crystalline hafnia", "design": {"dopant": "Zr", "codopant": "Ge", "share": 75}, "added_cations_1e14_per_cm2": {"Ge": 5.44, "Zr": 1.81}, "method": "Learned potentials made this structure. NEP89 quenched the two films, and PET-MAD relaxed them, and then, with every mass set to 25 u, melted the middle of the stack at 5000 K, held it at 3200 K for 4.5 ps, cooled it to 1400 K in 9 ps and then to 100 K, and relaxed it. r²SCAN at 500 eV (PAW, Γ point, dipole correction) then relaxed it for up to 12 steps, towards 0.12 eV/Å. Atoms tagged 0 stayed where the potentials put them, and those tagged 2 moved as one body. The undoped stacks' and crystalline oxides' values were calculated beforehand in the DFT code, with the same PAW files. A threshold shift is the vacuum step of a blank, which is the same stack with a layer of HfO₂, less this stack's.", "check_against_measurements": "This method missed its check: for six elements, differences between mean shifts were 0.32 V off, where 0.25 was allowed and predicting no change gives 0.44. That supports a large change's direction, and not its size. The other quantities are unchecked. No measured shift was compared for Ge. No measured shift was compared for Zr.", "limits": "There is no silicon channel, gate metal or fixed charge, and the layer was put at the interface by hand. The potentials have no explicit long-range electrostatics. PET-MAD's energies favour large dipoles more than r²SCAN's do, so it probably exaggerates differences between layers. The slab's free faces can set its gap. The melt's height is fixed by an assumed volume for each oxide, which the added thickness mostly repeats.", "note": "This is one small glass. Its step scatters from glass to glass by 0.6 to 1.2 V, depending on the layer, so only the mean of many is a prediction. A state's shares are as the DFT code divides it among the atoms, and another division would give other shares.", "zero_of_the_shifts": "The blank only adds HfO₂ to HfO₂, which should shift nothing, yet its vacuum step lies 0.26 ± 0.05 V from that of the stack with no layer, for an unknown cause. So the zero of these shifts is unsure by about that much, and those from the blank were mostly more negative than the measured ones. This layer's mean shift is negative from the blank and positive from the stack with no layer, so the calculation doesn't show which way it moves a threshold.", "threshold_shift_of_all_cells_V": {"mean": -0.076, "standard_error": 0.07, "cells": 124, "mean_from_the_stack_with_no_layer": 0.179}, "r2SCAN": {"vacuum_step_hafnia_less_silica_eV": -1.085, "slab_gap_eV": 4.084, "highest_filled_state_shares": {"Si": 0.0, "O": 0.95, "Hf": 0.04, "Zr": 0.0, "Ge": 0.0}, "lowest_empty_state_shares": {"Si": 0.01, "O": 0.48, "Hf": 0.39, "Zr": 0.02, "Ge": 0.1}, "threshold_shift_V": -0.155, "largest_force_left_eV_per_angstrom": 0.114, "dopants": {"Ge": {"effective_coordination_number": 4.06, "oxygen_bond_angstrom": 1.766, "share_of_its_oxygens_on_Si": 0.24, "share_of_its_oxygens_on_Hf": 0.57}, "Zr": {"effective_coordination_number": 4.72, "oxygen_bond_angstrom": 2.027, "share_of_its_oxygens_on_Si": 0.2, "share_of_its_oxygens_on_Hf": 0.5}}, "Si_O_Si_bridges": 43, "oxygens_on_one_Si": 10, "O_O_bonds": 0}, "structure_from_the_learned_potentials": {"cell_angstrom": [10.5, 10.5, 29.0], "elements": "Si Si O O O O Si Si O Si Si Si O O Si O O O O O Si Si Si O Si Si O O Si Si O Si O O O O O Si Si O O O O O O O O O O O Si O Si O O O Si O O O Si O O O O O O O O Si Si O O O O O Hf Hf Hf O O O Hf O O O O O Hf O Hf O Hf O O O O Hf O O Hf O Hf Hf Hf O O Hf Hf O Hf O O O O O Hf O O O O O Hf Hf Hf O Hf O Hf O O O O O O Hf O O O O O Hf O Hf O Zr Zr O O Ge Ge Ge O O O O O O O O Ge O O Ge O O Ge O", "tags": "111011101000100000101010100111110001000011100110010010100101111001100101112111111212122221212121122212221112112222121112212121122211112222221121111111111111111111111111", "positions_angstrom": [[2.387, 1.042, 11.966], [8.011, 1.21, 9.15], [2.365, 5.8, 9.493], [2.651, 1.291, 7.158], [4.974, 1.574, 14.688], [4.464, 9.866, 16.357], [5.041, 2.278, 13.229], [8.625, 1.405, 6.049], [8.57, 8.147, 15.066], [2.862, 2.906, 7.089], [1.826, 6.92, 8.442], [10.411, 3.842, 5.999], [7.882, 0.686, 18.716], [6.499, 3.457, 7.322], [7.624, 4.631, 7.366], [4.256, 3.054, 6.168], [7.015, 5.874, 6.543], [8.949, 10.359, 5.626], [6.588, 2.174, 12.693], [7.37, 8.236, 5.501], [9.962, 1.705, 11.578], [3.783, 0.12, 7.196], [3.534, 4.652, 9.713], [3.461, 9.398, 6.165], [4.365, 7.924, 12.141], [7.291, 8.768, 8.707], [8.755, 1.414, 7.692], [7.583, 7.052, 17.657], [2.933, 5.598, 15.372], [6.734, 4.104, 9.862], [7.981, 4.044, 14.001], [2.112, 9.254, 13.86], [2.096, 7.242, 5.296], [6.136, 8.044, 7.817], [7.091, 1.838, 5.563], [2.828, 5.603, 13.761], [9.135, 4.276, 6.912], [0.604, 6.722, 5.783], [6.324, 7.329, 6.353], [3.176, 3.6, 8.548], [2.124, 0.316, 13.403], [9.126, 3.057, 11.886], [7.06, 2.472, 9.64], [7.843, 4.937, 8.93], [9.776, 2.42, 5.417], [7.387, 7.845, 10.04], [1.63, 8.36, 9.208], [1.421, 3.504, 6.582], [3.222, 7.095, 7.619], [7.777, 6.647, 12.745], [3.409, 7.758, 6.14], [8.639, 8.682, 7.748], [7.674, 3.412, 12.524], [4.869, 7.239, 5.632], [3.875, 1.711, 12.201], [10.0, 7.893, 5.518], [8.78, 8.806, 6.099], [2.409, 10.403, 10.819], [7.026, 10.352, 8.955], [6.996, 4.406, 11.432], [3.873, 5.011, 12.64], [0.735, 8.6, 13.315], [3.244, 4.353, 11.299], [5.224, 0.85, 6.972], [3.758, 9.966, 8.657], [3.316, 4.025, 15.763], [5.194, 4.672, 9.601], [0.204, 5.249, 5.162], [0.657, 6.54, 7.4], [2.882, 9.246, 9.809], [5.748, 2.313, 6.45], [9.252, 1.074, 10.225], [2.198, 1.605, 16.516], [6.354, 2.594, 20.109], [7.892, 2.494, 23.832], [8.984, 2.764, 19.789], [5.633, 6.169, 17.196], [7.562, 2.752, 18.281], [7.14, 7.695, 19.632], [0.999, 5.791, 20.086], [4.696, 6.343, 12.23], [2.642, 5.998, 23.826], [10.478, 7.892, 19.632], [10.334, 2.496, 23.775], [0.758, 9.656, 20.202], [7.894, 5.992, 23.827], [2.636, 9.497, 23.83], [10.288, 7.749, 21.818], [9.039, 7.745, 23.405], [10.374, 0.911, 17.913], [6.452, 9.493, 22.305], [8.915, 4.208, 17.707], [9.04, 0.742, 23.407], [2.052, 7.71, 18.586], [7.565, 4.24, 22.015], [6.357, 6.191, 15.326], [5.317, 7.817, 18.338], [3.786, 0.745, 23.405], [5.038, 0.744, 21.82], [7.567, 0.741, 22.019], [2.283, 1.547, 18.792], [5.039, 7.743, 21.818], [3.786, 7.746, 23.402], [3.788, 4.246, 23.406], [9.747, 0.712, 19.825], [6.307, 9.508, 20.206], [8.8, 6.323, 20.065], [1.202, 5.998, 22.299], [8.676, 0.054, 16.904], [6.211, 5.928, 20.196], [6.452, 5.992, 22.304], [7.566, 7.745, 22.017], [5.038, 4.244, 21.822], [10.29, 0.745, 21.819], [8.808, 8.986, 19.753], [10.335, 5.997, 23.772], [1.96, 5.802, 18.18], [10.307, 6.345, 18.028], [1.56, 3.628, 18.019], [2.316, 7.749, 22.011], [2.317, 0.748, 22.013], [3.803, 10.4, 19.179], [6.451, 2.491, 22.305], [9.076, 3.755, 15.67], [1.2, 9.498, 22.3], [0.998, 2.054, 20.154], [5.506, 0.744, 19.611], [10.33, 9.498, 23.774], [1.203, 2.497, 22.302], [2.641, 2.497, 23.831], [7.094, 10.321, 15.751], [10.164, 0.165, 15.46], [1.913, 10.138, 17.884], [9.754, 8.745, 17.358], [5.077, 9.493, 23.772], [9.039, 4.242, 23.402], [5.083, 2.493, 23.779], [5.085, 5.997, 23.778], [7.888, 9.494, 23.838], [2.317, 4.247, 22.015], [3.88, 5.398, 18.571], [9.76, 4.703, 19.613], [10.289, 4.243, 21.816], [5.01, 4.233, 19.72], [6.181, 4.32, 17.995], [9.565, 9.549, 13.682], [3.574, 8.878, 17.802], [4.766, 3.88, 13.363], [5.732, 1.494, 17.613], [1.161, 0.096, 16.396], [5.574, 0.64, 16.039], [1.788, 3.318, 16.272], [9.097, 5.861, 15.54], [8.205, 2.114, 16.419], [3.39, 8.445, 13.319], [1.52, 5.724, 16.166], [0.4, 3.271, 15.244], [5.782, 8.674, 12.326], [1.103, 1.966, 11.514], [2.012, 9.28, 15.492], [7.786, 6.627, 14.478], [9.787, 0.809, 12.89], [3.792, 8.219, 10.666], [9.188, 7.154, 16.842], [3.875, 6.654, 16.197], [3.873, 2.508, 19.496], [7.307, 8.051, 11.756], [8.44, 9.255, 12.138]]}, "structure_after_r2SCAN": {"cell_angstrom": [10.5, 10.5, 29.0], "elements": "Si Si O O O O Si Si O Si Si Si O O Si O O O O O Si Si Si O Si Si O O Si Si O Si O O O O O Si Si O O O O O O O O O O O Si O Si O O O Si O O O Si O O O O O O O O Si Si O O O O O Hf Hf Hf O O O Hf O O O O O Hf O Hf O Hf O O O O Hf O O Hf O Hf Hf Hf O O Hf Hf O Hf O O O O O Hf O O O O O Hf Hf Hf O Hf O Hf O O O O O O Hf O O O O O Hf O Hf O Zr Zr O O Ge Ge Ge O O O O O O O O Ge O O Ge O O Ge O", "tags": "111011101000100000101010100111110001000011100110010010100101111001100101112111111212122221212121122212221112112222121112212121122211112222221121111111111111111111111111", "positions_angstrom": [[2.272, 0.997, 11.949], [7.996, 1.205, 9.138], [2.372, 5.812, 9.494], [2.651, 1.291, 7.158], [4.816, 1.514, 14.628], [4.176, 9.765, 16.233], [4.907, 2.227, 13.186], [8.625, 1.405, 6.049], [8.383, 8.051, 14.94], [2.862, 2.906, 7.089], [1.826, 6.92, 8.442], [10.411, 3.842, 5.999], [7.618, 0.563, 18.581], [6.499, 3.457, 7.322], [7.624, 4.631, 7.366], [4.256, 3.054, 6.168], [7.015, 5.874, 6.543], [8.949, 10.359, 5.626], [6.437, 2.092, 12.617], [7.37, 8.236, 5.501], [9.873, 1.646, 11.595], [3.783, 0.12, 7.196], [3.536, 4.66, 9.688], [3.461, 9.398, 6.165], [4.301, 7.878, 12.136], [7.291, 8.768, 8.707], [8.755, 1.414, 7.692], [7.328, 6.948, 17.528], [2.69, 5.49, 15.26], [6.705, 4.098, 9.824], [7.747, 3.96, 13.967], [2.0, 9.155, 13.796], [2.096, 7.242, 5.296], [6.136, 8.044, 7.817], [7.091, 1.838, 5.563], [2.642, 5.497, 13.646], [9.135, 4.276, 6.912], [0.604, 6.722, 5.783], [6.324, 7.329, 6.353], [3.176, 3.6, 8.548], [2.026, 0.221, 13.361], [9.002, 2.969, 11.924], [7.038, 2.466, 9.6], [7.843, 4.937, 8.93], [9.776, 2.42, 5.417], [7.334, 7.785, 9.991], [1.614, 8.365, 9.178], [1.421, 3.504, 6.582], [3.222, 7.095, 7.619], [7.706, 6.542, 12.649], [3.409, 7.758, 6.14], [8.639, 8.682, 7.748], [7.525, 3.324, 12.49], [4.869, 7.239, 5.632], [3.744, 1.673, 12.166], [10.0, 7.893, 5.518], [8.78, 8.806, 6.099], [2.289, 10.402, 10.762], [7.026, 10.352, 8.955], [6.903, 4.349, 11.402], [3.768, 4.949, 12.595], [0.66, 8.491, 13.172], [3.221, 4.271, 11.234], [5.224, 0.85, 6.972], [3.758, 9.966, 8.657], [3.063, 3.913, 15.645], [5.188, 4.713, 9.544], [0.204, 5.249, 5.162], [0.657, 6.54, 7.4], [2.85, 9.256, 9.791], [5.748, 2.313, 6.45], [9.219, 1.047, 10.211], [1.958, 1.462, 16.388], [6.067, 2.486, 19.977], [7.567, 2.381, 23.697], [8.687, 2.648, 19.66], [5.39, 6.052, 17.06], [7.272, 2.631, 18.149], [6.838, 7.589, 19.506], [0.709, 5.672, 19.96], [4.58, 6.287, 12.19], [2.317, 5.885, 23.691], [10.192, 7.79, 19.484], [10.009, 2.384, 23.64], [0.468, 9.545, 20.069], [7.569, 5.879, 23.692], [2.31, 9.384, 23.694], [9.962, 7.636, 21.683], [8.714, 7.633, 23.27], [10.119, 0.801, 17.796], [6.127, 9.38, 22.17], [8.615, 4.097, 17.588], [8.714, 0.63, 23.272], [1.771, 7.582, 18.44], [7.24, 4.127, 21.88], [6.133, 6.102, 15.19], [5.055, 7.702, 18.195], [3.461, 0.632, 23.27], [4.713, 0.631, 21.685], [7.242, 0.628, 21.884], [1.993, 1.402, 18.696], [4.713, 7.63, 21.683], [3.461, 7.634, 23.267], [3.463, 4.133, 23.272], [9.445, 0.601, 19.702], [6.012, 9.396, 20.076], [8.501, 6.212, 19.932], [0.877, 5.886, 22.164], [8.421, -0.091, 16.798], [5.9, 5.817, 20.054], [6.127, 5.88, 22.169], [7.241, 7.632, 21.882], [4.713, 4.131, 21.687], [9.964, 0.632, 21.684], [8.517, 8.871, 19.597], [10.01, 5.885, 23.637], [1.67, 5.673, 18.063], [10.038, 6.189, 17.909], [1.285, 3.497, 17.882], [1.991, 7.636, 21.876], [1.992, 0.635, 21.878], [3.532, 10.262, 19.059], [6.126, 2.378, 22.17], [8.859, 3.627, 15.6], [0.874, 9.385, 22.165], [0.7, 1.95, 20.031], [5.203, 0.635, 19.5], [10.005, 9.385, 23.639], [0.878, 2.384, 22.167], [2.316, 2.384, 23.696], [6.824, 10.158, 15.692], [9.928, 0.014, 15.372], [1.642, 10.002, 17.795], [9.545, 8.604, 17.27], [4.752, 9.38, 23.637], [8.714, 4.129, 23.267], [4.758, 2.38, 23.644], [4.76, 5.884, 23.643], [7.562, 9.381, 23.702], [1.992, 4.134, 21.88], [3.592, 5.287, 18.447], [9.457, 4.59, 19.503], [9.964, 4.13, 21.682], [4.717, 4.117, 19.578], [5.894, 4.195, 17.851], [9.472, 9.396, 13.58], [3.301, 8.74, 17.67], [4.659, 3.832, 13.342], [5.46, 1.383, 17.508], [0.915, -0.036, 16.306], [5.325, 0.508, 15.958], [1.559, 3.17, 16.152], [8.86, 5.745, 15.442], [7.972, 1.976, 16.303], [3.323, 8.382, 13.313], [1.279, 5.632, 16.035], [0.168, 3.15, 15.128], [5.738, 8.58, 12.345], [1.001, 1.95, 11.546], [1.785, 9.146, 15.418], [7.585, 6.522, 14.38], [9.698, 0.695, 12.862], [3.762, 8.25, 10.666], [8.945, 7.029, 16.74], [3.653, 6.541, 16.056], [3.581, 2.383, 19.375], [7.236, 7.962, 11.704], [8.37, 9.183, 12.014]]}, "run_times": ["melt and quench of 2 cells with the learned potential PET-MAD, 64 runs (168 atoms): 2,061 to 5,232 s each on 4 vCPUs (AMD EPYC, Intel Xeon).", "r²SCAN relaxation, 128 runs (168 atoms): 105 to 713 s each on 16 vCPUs (AMD EPYC, Intel Xeon).", "HSE06 single point, 3 runs (168 atoms): 410 to 518 s each on 16 vCPUs (AMD EPYC)."]}